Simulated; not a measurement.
{"formula": "FePt5Cu2", "space_group": "I4/mmm", "property": "magnetocrystalline anisotropy and orbital moments", "method": {"name": "r²SCAN with spin–orbit coupling, in the projected form, by second variation, summed by tetrahedra", "program": "dft", "known_error": "On 20 ferromagnetic metals in our tests, given their measured structures and orders, it had the measured easy direction for 16 and the anisotropy constant within a factor of two for 10, but another order can reverse its sign. r²SCAN has no unique form for spins that can tilt. On 60 random magnets with small cells, in the DFT code but with smearing, older PAW data and coarser k-meshes, the spin–orbit part in its multicollinear form, which we trust less, differed from the projected form's by a median of 21%, and had the other sign for 6. In the projected form, second variation came within 10% of self-consistent runs for 56 of the 58 of those that had both."}, "notes": ["The anisotropy is for 0 K, and includes the dipolar energy. We haven't tested the orbital moments against measurements.", "An element's sites are numbered as they come in the structure.", "The remaining notes are on the crystal's structure and ground state.", "r²SCAN puts the magnetic metals Cr, Fe and Co too low in energy beside many of their compounds, so one that has been made can seem unstable, most of all where that element is among its competing phases.", "r²SCAN can give a metal moments that are too large, or that the real one lacks, and can choose the wrong order."], "caution": "Some of these results are doubtful; see the notes after them.", "structure": {"cell": {"a": 3.922, "c": 14.638}, "sites": [["Fe", "2a", 0, 0, 0], ["Pt", "2b", 0, 0, 0.5], ["Pt", "8g", 0, 0.5, 0.1288], ["Cu", "4e", 0, 0, 0.2504]], "relaxed_in": "r²SCAN", "starting_structure": "a calculated one from the Alexandria database"}, "values": {"anisotropy_constant_MJ_per_m3": -0.16, "anisotropy_energy_meV_per_magnetic_atom": -0.11, "easy_plane_at_right_angles_to": "c", "direction_is_clear_of_the_k_point_error": false, "spin_magnetisation_T": 0.54, "orbital_moments_μB": {"spins along c": {"Fe": 0.064, "Pt1": 0.078, "Pt2": 0.069, "Cu": -0.005}, "spins along [110]": {"Fe": 0.067, "Pt1": 0.085, "Pt2": 0.078, "Cu": -0.011}}}, "ground_state": {"method": "r²SCAN", "program": "dft", "energy_above_hull_meV_per_atom": 11, "magnetic_order": "ferromagnetic"}, "notes_on_the_results": {"notes": ["Spin–orbit coupling is added to the collinear state by second variation. In r²SCAN the spin moments within atomic spheres are Fe 3.56, Pt1 0.49, Pt2 0.32, Cu 0.06 μB. The magnetic atoms are taken to be those of Fe.", "The spins come out lying in the plane at right angles to c. Along c they cost 0.112 meV per magnetic atom more, so K = −0.159 MJ/m³, to within about 0.146 from the k-points and how they are summed. Within the plane, [110] is easier than a by 0.109 meV per magnetic atom. K is too near its error, so which direction is easier isn't settled.", "In meV per magnetic atom, the energy along [110] less that along c is made of +0.141 from spin–orbit coupling in second variation with smearing, −0.205 from removing the smearing and −0.048 from the dipolar fields between the atoms (without a sample's shape). Half the change in each element's spin–orbit energy is Fe −0.286, Pt −0.470, Cu +0.066. That splits what two elements cause together equally between them, and would add up to the first part if second order were exact. Here the shares add up to −0.689, which is far from it, so they are at best a rough guide to which element causes the anisotropy.", "Orbital moments are means over a site's atoms, projected on orthogonalised (Löwdin) atomic orbitals, in second variation, and positive where parallel to the atom's spin.", "The anisotropy field 2|K|/M would be 0.73 T, but no field, magnetic hardness or energy product is given as a value, since K's sign isn't settled.", "The elements' parts add up to far more than the first part, as second order isn't enough, so second variation may be far off a self-consistent result.", "The dipolar part is summed over the spin density of the run without spin–orbit coupling. It leaves out each atom's field on itself, taking an atom to be all the points that lie nearest to it.", "In its projected form, r²SCAN sees the spin density only along the direction that is being tested, so a tilt of the spins away from that direction has no exchange field.", "By the DFT code's own check, second variation's spin–orbit part may be off even in sign, through terms of higher order in the coupling or too coarse a k-mesh.", "The finest k-mesh has 13,824 points. The directions' energies are summed on it by tetrahedra, which have no smearing but converge more slowly with the k-mesh. The density, the spin and orbital moments and the elements' shares have a Gaussian smearing of 0.1 eV. The PAW data and the cutoff, of 627 eV, are the defaults of the DFT code."]}, "run_times": {"this_property": ["r²SCAN single point (8 atoms, 512 k-points, spin-polarised): 31 s on 4 vCPUs (Intel Xeon).", "NumPy and SciPy, dipolar sum over the spin density: 4 s on 4 vCPUs (Intel Xeon).", "r²SCAN single point with force-theorem magnetic anisotropy, continued from the converged state, 3 runs (8 atoms, 512 k-points, spin-polarised): from 79 s to 10 min (13,824-point k-mesh for the non-self-consistent bands) on 4 vCPUs (Intel Xeon), summing to 16 min.", "Together these used 64 vCPU-minutes."]}}